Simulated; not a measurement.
{"formula": "Ta8W2Mo", "space_group": "C2/m", "property": "Bader charges", "method": {"name": "r²SCAN, with Bader's analysis of the density", "program": "our DFT code", "known_error": "In our tests on over 100 crystals, our DFT code's and VASP's mean charges of an element differed by 0.01 e in the median, and by about 0.3 e at most, in perchlorates, where our DFT code's match a calculation with all the electrons."}, "notes": ["Sites are numbered by element in the order of the structure's list, and are given only where an element's atoms differ by 0.05 e or more.", "A Bader charge is not an oxidation state: in a salt it's usually smaller, and in an alloy it also counts how the atoms share the space.", "Our own script averages the atoms' charges, and gives any maximum of the density on a bond between two like atoms of a non-metal or metalloid to those atoms.", "Electrons between the atoms, as in an electride, count as an atom's unless the density has a maximum there.", "The values leave out spin–orbit coupling."], "structure": {"cell": {"a": 13.386, "b": 4.634, "c": 7.085, "beta": 119.74}, "sites": [["Ta", "4i", 0.0941, 0, 0.452], ["Ta", "4i", 0.18, 0, 0.9192], ["Ta", "4i", 0.3636, 0, 0.8137], ["Ta", "4i", 0.4494, 0, 0.275], ["W", "4i", 0.2749, 0, 0.3651], ["Mo", "2a", 0, 0, 0]], "relaxed_in": "r²SCAN", "starting_structure": "a calculated one from the Alexandria database"}, "values": {"mean_charges_e": {"Ta": 0.3, "W": -0.89, "Mo": -0.62}, "charges_of_unlike_sites_e": {"Ta1": 0.4, "Ta2": 0.24, "Ta3": 0.44, "Ta4": 0.11}, "mean_basin_volumes_Å3": {"Ta": 16.6, "W": 19.8, "Mo": 18.4}}, "ground_state": {"method": "r²SCAN", "program": "our DFT code", "energy_above_hull_meV_per_atom": 8, "magnetic_order": "none"}, "run_times": {"this_property": ["Our DFT code, r²SCAN single point with Bader charges (11 atoms, 525 k-points): 29 s on 16 vCPUs (AMD EPYC)."]}}